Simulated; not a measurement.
{"formula": "Ca3CrN3", "space_group": "Cmcm", "property": "altermagnetism and spin splitting", "method": {"name": "r²SCAN", "program": "dft", "known_error": "Its classing of a given order agreed with a second analysis for all 137 antiferromagnets in our tests, so it is as sure as the calculated order and structure."}, "notes": ["These values belong to the calculated collinear order, which may well not be the real one, and another order would have others.", "In the calculated order, spins are opposed in all of the Cr–Cr pairs at 4.70 Å and in none at 5.02 Å. The real crystal's pattern can be another.", "The remaining notes are on the crystal's structure and ground state.", "r²SCAN can choose the wrong magnetic order, or give one to a crystal that really has none."], "caution": "The crystal's structure or ground state is in some doubt; see the notes after the results.", "values": {"is_altermagnet": false, "largest_spin_moment_within_a_sphere_μB": 0.71}, "structure": {"cell": {"a": 8.437, "b": 10.199, "c": 5.018}, "sites": [["Ca", "4c", 0, 0.1078, 0.25], ["Ca", "8g", 0.2157, 0.3828, 0.25], ["Cr", "4c", 0, 0.6951, 0.25], ["N", "4c", 0, 0.875, 0.25], ["N", "8g", 0.1914, 0.628, 0.25]], "relaxed_in": "r²SCAN", "starting_structure": "a measured one from the Crystallography Open Database"}, "ground_state": {"method": "r²SCAN", "program": "dft", "energy_above_hull_meV_per_atom": 0, "magnetic_order": "antiferromagnetic"}, "notes_on_the_results": {"notes": ["It isn't an altermagnet, since an inversion takes one spin's atoms to the other's, which makes the two spins' bands the same at every k-point. None of the orders that were searched is one.", "The remaining notes are on the crystal's structure and ground state.", "An estimate puts this formula's other structure higher. It rests on a stored DFT result in the DFT code's r²SCAN+rVV10, shifted by a fit to the scale of the DFT code's r²SCAN. Only the shift depends on a structure that a learned potential relaxed.", "Without a U, the gap in r²SCAN of a compound with moments on an open d shell can be several times too narrow."]}}